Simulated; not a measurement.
{"what": "Decomposition of CH3CH(CH3)NCHCH3 in the gas", "formula": "C5H11N", "about": "The first step by which one uncharged molecule falls into two, in the gas, which competes with atomic layer deposition. Routes of several steps, chains of radicals, reactions between molecules and those on surfaces weren't searched, and any of them can be far faster. The molecule is a precursor, a co-reactant or a possible by-product of a cycle that deposits a conductor, and may never have been made. Formulas show which atoms are joined, and no multiple bonds.", "method": {"program": "The DFT code, in Gaussian basis sets, with all electrons and scalar relativity (X2C), but for the values that are marked as in plane waves.", "search": "The learned potential OrbMol-v2 searched each species' shapes, conformers and spins. It also ranked the breaking of every bond outside a ring, and the usual eliminations, in which an atom or group moves through a ring of up to six to another that then leaves. It sought the saddles of up to six with low products. DFT followed the loss of each ligand from a metal, and what the potential found likeliest of the rest. Retro-ene steps, those that break two bonds of a ring, and most within one alkyl group weren't searched.", "structures": "The lowest few forms of each low spin, and the saddles, were relaxed in PBE0-D3(BJ), which also gave the harmonic vibrations. That used x2c-TZVPPall on C and H, and the energies' basis on other atoms.", "energies": "Single points on those structures, each with a search for lower electronic states, in x2c-TZVPPall (quadruple zeta from K on) with added diffuse functions, and with no counterpoise correction. Open shells are unrestricted, and so is a singlet where that lowers it. Each species has the spin that is lowest in ωB97M-V, which is the main method, and a saddle has the molecule's. ωB97M(2) is a double hybrid, which can fail badly for a partly filled d shell.", "CCSD(T)": "On restricted Hartree–Fock orbitals, in x2c-TZVPPall, plus MP2's change on going to x2c-QZVPPall with added diffuse functions. Hf to Hg instead have cc-pwCVTZ-PP and cc-pwCVQZ-PP, with core potentials. The valence is correlated, with any shells just under it. It isn't extrapolated to a complete basis.", "plane_waves": "Four functionals that are used on metals' surfaces are shown for comparison, and enter no rate. They are PAW single points on the same structures and spins, with 10 Å or more between periodic images, and cutoffs centred on 510 or 570 eV. RPBE has no dispersion, and optB88-vdW is close kin to rev-vdW-DF2, so their agreement shows little.", "thermal_terms": "An ideal gas of rigid rotors with unscaled harmonic vibrations, in one conformer. The entropy of modes under about 100 cm⁻¹ is damped by Grimme's formula. All the methods share these terms, and the spin–orbit shift.", "charges_and_bond_orders": "Intrinsic charges come from the DFT code's own form of intrinsic atomic orbitals, and bond orders are Wiberg–Mayer indices in similar orbitals.", "rates": "A channel with a saddle has transition-state theory's rate, with no tunnelling. One without is a rough ceiling, as no path was calculated: the equilibrium constant, times the rate at which its products would rejoin at every collision of hard spheres 5 Å across. That ceiling and kT/h cap every channel. A barrier to rejoining, a change of spin or the need to line up can make the real rate lower by powers of ten. Each is then slowed to 100 Pa of N2 by Lindemann and Hinshelwood's formula, with strong collisions and harmonic states. They're forward rates alone, and an error of 10 kJ/mol changes one 8-fold at 300 °C. The shared entropies' error can be tenfold too, and isn't in the spread."}, "check_against_measurements": "On 36 measured main-group bond enthalpies (nearly all to H, halogens or alkyls, and none of them to Ga or In), ωB97M-V is off by a mean of 10 kJ/mol (3.1%), and passes the marks that were set beforehand. A check on 9 measured activation energies (of β-hydride elimination from alkyls of B, Al and Ga, and of the decay of SiH4, Si2H6 and GeH4) missed its marks, as only 5 gave a saddle in PBE0. With ωB97M-V added for such saddles, 9 of the same cases give one, and ωB97M-V is off by a mean of 10 kJ/mol (6.3%), and most on Si2H6, whose saddle lies under its products. Its changes between like molecules are 83% off, and too few are clear for a verdict. Those had too few cases like this molecule's fastest channel to check it. Against 5 measured rates of silanes' and aluminium alkyls' eliminations at high pressure, the rates were off by a mean factor of 18.1 in ωB97M-V, 19.8 in PBE0-D3(BJ) and 86.0 in r²SCAN-D4. As free-energy barriers, in ωB97M-V, 8 differences between them of over 0.2 eV (0.68 on average) were 29% off, and 100% had the right sign. So ωB97M-V missed our pass mark (tenfold, with differences under 50% off and 85% right in sign). No transition metal's rate was checked, nor the slowing at low pressure.", "searched": {"starts_of_the_molecule": 32, "channels_ranked_by_the_learned_potential": 9, "saddles_sought": 1, "saddles_that_it_found": 1}, "doubts": ["A molecule with a ring or a multiple bond often falls apart fastest by a shift of hydrogen, a retro-ene step or its ring's opening, which the total lacks."], "channels": [{"reaction": "CH3CH(CH3)NCHCH3 → CH3CHCH3 + CH3CHN", "how": "a covalent bond breaks", "products_less_the_molecule": {"enthalpy_at_298_K_kJ_per_mol": {"ωB97M-V": 311.7, "PBE0-D3(BJ)": 299.4, "r²SCAN-D4": 277.3, "ωB97M(2)": 321.1, "CCSD(T)": 314.2}, "agreement": "They agree on its sign, and span 44 kJ/mol, or 14% of ωB97M-V's.", "the_same_in_plane_waves": {"rev-vdW-DF2": 306.3, "r²SCAN+rVV10": 279.7, "optB88-vdW": 297.6, "RPBE": 259.8}, "PBE0-D3(BJ)_entropy_at_298_K_and_1_bar_J_per_mol_K": 201}, "ceiling_on_the_forward_rate_at_300_°C": {"log10_per_s_in_100_Pa_of_N2": {"ωB97M-V": -8.0, "PBE0-D3(BJ)": -6.8, "r²SCAN-D4": -4.8, "ωB97M(2)": -8.8, "CCSD(T)": -8.2}, "in_ωB97M-V": {"at_high_pressure": {"log10_per_s": -8.0, "Arrhenius_energy_kJ_per_mol": 310, "log10_of_the_prefactor_per_s": 20.3}, "log10_of_the_share_of_10_Pa_of_this_reactant_that_this_step_alone_would_split_at_equilibrium": -6.9}}}, {"reaction": "CH3CH(CH3)NCHCH3 → CH3CHNCHCH3 + CH3", "how": "a covalent bond breaks", "products_less_the_molecule": {"enthalpy_at_298_K_kJ_per_mol": {"ωB97M-V": 318.9, "PBE0-D3(BJ)": 300.4, "r²SCAN-D4": 272.3, "ωB97M(2)": 329.4, "CCSD(T)": 321.5}, "agreement": "They agree on its sign, and span 57 kJ/mol, or 18% of ωB97M-V's.", "the_same_in_plane_waves": {"rev-vdW-DF2": 301.6, "r²SCAN+rVV10": 274.5, "optB88-vdW": 294.7, "RPBE": 263.6}, "PBE0-D3(BJ)_entropy_at_298_K_and_1_bar_J_per_mol_K": 172}, "ceiling_on_the_forward_rate_at_300_°C": {"log10_per_s_in_100_Pa_of_N2": {"ωB97M-V": -10.0, "PBE0-D3(BJ)": -8.3, "r²SCAN-D4": -5.7, "ωB97M(2)": -10.9, "CCSD(T)": -10.2}, "in_ωB97M-V": {"at_high_pressure": {"log10_per_s": -10.0, "Arrhenius_energy_kJ_per_mol": 319, "log10_of_the_prefactor_per_s": 19.2}, "log10_of_the_share_of_10_Pa_of_this_reactant_that_this_step_alone_would_split_at_equilibrium": -8.0}}}, {"reaction": "CH3CH(CH3)NCHCH3 → CH3CHCH2 + CH3CHNH", "how": "H moves from C to N through a ring of 4 atoms, and the bond between that N and C breaks", "products_less_the_molecule": {"enthalpy_at_298_K_kJ_per_mol": {"ωB97M-V": 89.9, "PBE0-D3(BJ)": 101.1, "r²SCAN-D4": 94.7, "ωB97M(2)": 94.1, "CCSD(T)": 89.0}, "agreement": "They agree on its sign, and span 12 kJ/mol, or 13% of ωB97M-V's.", "the_same_in_plane_waves": {"rev-vdW-DF2": 91.0, "r²SCAN+rVV10": 97.8, "optB88-vdW": 87.7, "RPBE": 59.4}, "PBE0-D3(BJ)_entropy_at_298_K_and_1_bar_J_per_mol_K": 174}, "saddle": {"notes": "It's the lowest of 24 tries with the learned potential, refined in PBE0-D3(BJ). Only the potential's own saddle, which lies close by, was followed downhill to both sides.", "over_the_molecule": {"enthalpy_at_298_K_kJ_per_mol": {"ωB97M-V": 289.9, "PBE0-D3(BJ)": 263.9, "r²SCAN-D4": 249.6, "ωB97M(2)": 287.9, "CCSD(T)": 277.9}, "agreement": "They agree on its sign, and span 40 kJ/mol, or 14% of ωB97M-V's.", "the_same_in_plane_waves": {"rev-vdW-DF2": 233.1, "r²SCAN+rVV10": 249.4, "optB88-vdW": 238.8, "RPBE": 237.3}, "PBE0-D3(BJ)_entropy_at_298_K_and_1_bar_J_per_mol_K": 3}, "in_PBE0-D3(BJ)": {"imaginary_wavenumber_cm⁻¹": 942, "breaking": [{"bond": "C–H", "length_Å": 1.794, "PBE0_order": 0.23}, {"bond": "C–N", "length_Å": 1.504, "PBE0_order": 0.88}], "forming": [{"bond": "N–H", "length_Å": 1.119, "PBE0_order": 0.64}], "atoms_Å": "C 0.000 0.000 0.000; H 0.144 -0.364 1.024; H 0.908 0.542 -0.273; H -0.837 0.697 -0.001; C -0.240 -1.128 -0.927; H 0.569 -1.819 -1.147; N -1.411 -1.379 -1.412; C -1.815 -2.725 -1.947; H -0.906 -3.323 -2.064; C -2.717 -3.062 -0.830; H -3.723 -3.393 -1.062; H -2.337 -1.309 -0.787; H -2.260 -3.487 0.058; C -2.504 -2.539 -3.278; H -3.380 -1.898 -3.158; H -2.845 -3.507 -3.649; H -1.842 -2.091 -4.020"}}, "forward_rate_at_300_°C": {"log10_per_s_in_100_Pa_of_N2": {"ωB97M-V": -13.2, "PBE0-D3(BJ)": -10.8, "r²SCAN-D4": -9.5, "ωB97M(2)": -13.0, "CCSD(T)": -12.1}, "in_ωB97M-V": {"at_high_pressure": {"log10_per_s": -13.2, "Arrhenius_energy_kJ_per_mol": 295, "log10_of_the_prefactor_per_s": 13.7}, "log10_of_the_share_of_10_Pa_of_this_reactant_that_this_step_alone_would_split_at_equilibrium": 0.0}}}], "these_channels_together": {"conditions": "10 Pa of the vapour in 100 Pa of N2. In ωB97M-V at 300 °C the fastest is CH3CH(CH3)NCHCH3 → CH3CHCH3 + CH3CHN, which has only a ceiling. It's for single molecules, with no oligomer counted.", "fastest_of_them_at_300_°C": "the same in every method", "log10_of_the_ceiling_on_the_forward_rate_per_s": {"100 °C": {"ωB97M-V": -23.1, "PBE0-D3(BJ)": -21.4, "r²SCAN-D4": -18.2, "ωB97M(2)": -24.5, "CCSD(T)": -23.5}, "200 °C": {"ωB97M-V": -13.9, "PBE0-D3(BJ)": -12.6, "r²SCAN-D4": -10.1, "ωB97M(2)": -15.0, "CCSD(T)": -14.2}, "300 °C": {"ωB97M-V": -8.0, "PBE0-D3(BJ)": -6.8, "r²SCAN-D4": -4.8, "ωB97M(2)": -8.8, "CCSD(T)": -8.2}, "400 °C": {"ωB97M-V": -3.8, "PBE0-D3(BJ)": -2.8, "r²SCAN-D4": -1.1, "ωB97M(2)": -4.5, "CCSD(T)": -4.0}}, "spread_across_methods_in_powers_of_ten": {"100 °C": 6.2, "200 °C": 4.9, "300 °C": 4.0, "400 °C": 3.4}, "°C_at_which_the_ceiling_on_the_forward_rate_reaches_0.01_per_s": {"ωB97M-V": 455, "PBE0-D3(BJ)": 425, "r²SCAN-D4": 370, "ωB97M(2)": 475, "CCSD(T)": 460}, "°C_at_which_CH3CH(CH3)NCHCH3 → CH3CHCH3 + CH3CHN_alone_would_split_1%_of_10_Pa_of_its_reactant_at_equilibrium": {"ωB97M-V": 605, "PBE0-D3(BJ)": 570, "r²SCAN-D4": 505, "ωB97M(2)": 630, "CCSD(T)": 610}}, "species": [{"species": "CH3CH(CH3)NCHCH3", "spin_in_ωB97M-V": "singlet", "in_PBE0-D3(BJ)": {"bond_lengths_Å": {"C–H": [1.09, 1.1], "C–C": [1.49, 1.52], "C–N": [1.26, 1.45]}, "dipole_moment_D": 1.44, "highest_filled_level_eV": -7.17, "orbital_gap_eV": 7.05, "zero_point_energy_kJ_per_mol": 401.3, "entropy_at_298_K_J_per_mol_K": 352, "atoms_Å": "C 0.000 0.000 0.000; H 0.373 -0.108 1.022; H 0.826 0.400 -0.595; H -0.828 0.707 -0.010; C -0.436 -1.318 -0.536; H 0.328 -2.111 -0.571; N -1.611 -1.534 -0.932; C -1.935 -2.852 -1.437; H -1.050 -3.508 -1.395; C -3.030 -3.455 -0.571; H -3.914 -2.814 -0.584; H -2.699 -3.554 0.464; H -3.311 -4.443 -0.941; C -2.383 -2.728 -2.884; H -3.251 -2.070 -2.953; H -2.655 -3.706 -3.286; H -1.589 -2.309 -3.504"}}, {"species": "CH3CHCH3", "spin_in_ωB97M-V": "doublet", "in_PBE0-D3(BJ)": {"bond_lengths_Å": {"C–H": [1.08, 1.09, 1.1], "C–C": [1.48]}, "atoms_Å": "C 0.000 0.000 0.000; H 0.983 -0.207 -0.439; H -0.276 -0.847 0.629; H 0.144 0.864 0.668; C -1.012 0.274 -1.046; H -2.031 -0.060 -0.892; C -0.725 1.225 -2.144; H -0.681 2.265 -1.784; H -1.482 1.189 -2.928; H 0.250 1.025 -2.601"}}, {"species": "CH3CHN", "spin_in_ωB97M-V": "doublet", "in_PBE0-D3(BJ)": {"bond_lengths_Å": {"C–H": [1.09, 1.1], "C–C": [1.5], "C–N": [1.24]}, "atoms_Å": "C 0.000 0.000 0.000; H 1.041 0.235 0.211; H -0.497 -0.307 0.922; H -0.049 -0.838 -0.698; C -0.705 1.189 -0.585; H -1.769 1.067 -0.838; N -0.176 2.291 -0.800"}}, {"species": "CH3", "spin_in_ωB97M-V": "doublet", "in_PBE0-D3(BJ)": {"bond_lengths_Å": {"C–H": [1.08]}, "atoms_Å": "C 0.000 0.000 0.000; H 0.208 0.568 0.894; H -0.318 -1.029 0.076; H 0.110 0.460 -0.970"}}, {"species": "CH3CHNCHCH3", "spin_in_ωB97M-V": "doublet", "in_PBE0-D3(BJ)": {"bond_lengths_Å": {"C–H": [1.09, 1.1], "C–C": [1.48], "C–N": [1.31]}, "atoms_Å": "C 0.000 0.000 0.000; H 0.490 -0.859 -0.471; H -0.945 0.146 -0.534; H -0.217 -0.244 1.039; C 0.851 1.209 -0.075; H 1.152 1.575 -1.064; N 1.245 1.840 1.009; C 2.001 2.912 0.911; H 2.305 3.282 -0.075; C 2.462 3.646 2.111; H 3.556 3.681 2.159; H 2.122 4.687 2.095; H 2.085 3.167 3.014"}}, {"species": "CH3CHCH2", "spin_in_ωB97M-V": "singlet", "in_PBE0-D3(BJ)": {"bond_lengths_Å": {"C–H": [1.08, 1.09], "C–C": [1.32, 1.49]}, "atoms_Å": "C 0.000 0.000 0.000; H 0.525 0.502 0.806; H -0.525 0.626 -0.711; C 0.003 -1.321 -0.107; H -0.538 -1.779 -0.932; C 0.697 -2.253 0.824; H 1.432 -2.864 0.292; H 1.212 -1.713 1.619; H -0.012 -2.948 1.284"}}, {"species": "CH3CHNH", "spin_in_ωB97M-V": "singlet", "in_PBE0-D3(BJ)": {"bond_lengths_Å": {"C–H": [1.09, 1.1], "C–C": [1.49], "C–N": [1.26], "N–H": [1.02]}, "atoms_Å": "C 0.000 0.000 0.000; H -0.196 0.709 -0.802; H 0.293 -0.963 -0.427; H 0.846 0.348 0.598; C -1.206 -0.160 0.856; H -1.104 -0.860 1.696; N -2.277 0.471 0.626; H -2.992 0.237 1.311"}}], "relaxed_again_in_plane_waves": {"method": "From the same search, relaxed in rev-vdW-DF2 with the spin held, and with vibrations by finite differences. Its entropy is harmonic, at 1 bar, with softer modes raised to 50 cm⁻¹.", "species": [{"species": "CH3CH(CH3)NCHCH3", "in_rev-vdW-DF2": {"spin": "singlet", "entropy_at_298_K_J_per_mol_K": 358, "wavenumbers_cm⁻¹_(imaginary_as_negative)": "75 162 199 207 220 266 322 453 486 505 811 855 882 906 933 972 1051 1098 1105 1141 1164 1299 1308 1340 1343 1361 1365 1423 1426 1430 1437 1443 1460 1689 2822 2844 2938 2943 2946 2985 3015 3017 3018 3020 3047"}}]}, "run_times": ["search over shapes, conformers and spins, with the learned potential OrbMol-v2, 7 runs (4 to 17 atoms): 16 to 39 s each on 4 vCPUs (AMD EPYC, Intel Xeon).", "rev-vdW-DF2 relaxations and vibrations in plane waves, in the DFT code (17 atoms): 965 s on 8 vCPUs (AMD EPYC).", "single points in four functionals in plane waves, in the DFT code, 9 runs (4 to 17 atoms): 67 to 329 s each on 8 vCPUs (AMD EPYC).", "PBE0-D3(BJ) relaxations and vibrations, in the DFT code (17 atoms): 48 s on 8 vCPUs (AMD EPYC).", "single points in four functionals, with PBE0's charges and bond orders, in the DFT code, 2 runs (17 atoms): 47 to 92 s each on 8 vCPUs (AMD EPYC).", "survey of the ways to fall apart, with the learned potential OrbMol-v2 (17 atoms): 51 s on 4 vCPUs (AMD EPYC).", "CCSD(T) in a triple-zeta basis, and MP2 in a quadruple-zeta one, in the DFT code, 3 runs (13 to 17 atoms): 50 to 98 s each on 16 vCPUs (AMD EPYC).", "PBE0-D3(BJ) relaxations and vibrations, in the DFT code, 6 runs (4 to 13 atoms): 8 to 100 s each on 4 vCPUs (AMD EPYC).", "single points in four functionals, with PBE0's charges and bond orders, in the DFT code, 6 runs (4 to 13 atoms): 8 to 62 s each on 4 vCPUs (AMD EPYC).", "CCSD(T) in a triple-zeta basis, and MP2 in a quadruple-zeta one, in the DFT code, 3 runs (8 to 10 atoms): 7 to 39 s each on 8 vCPUs (AMD EPYC).", "CCSD(T) in a triple-zeta basis, and MP2 in a quadruple-zeta one, in the DFT code, 2 runs (4 to 7 atoms): 4 to 23 s each on 4 vCPUs (AMD EPYC).", "search for a saddle point, with the learned potential OrbMol-v2 (17 atoms): 206 s on 4 vCPUs (AMD EPYC).", "PBE0-D3(BJ) saddle search and vibrations, in the DFT code (17 atoms): 58 s on 8 vCPUs (AMD EPYC)."]}